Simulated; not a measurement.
{"formula": "Sr4SnS5", "space_group": "I4", "property": "electric field gradients and quadrupole couplings", "method": {"name": "r²SCAN+rVV10", "program": "dft", "known_error": "In our tests on 74 crystals, 83 quadrupole couplings of various elements lay typically 10% from the measured ones, and within 25% four times in five, though small ones can be far off."}, "notes": ["The gradients are for atoms at rest. Vzz is the tensor's principal value of largest size. A coupling is the size of eQVzz/h, for the isotope's tabulated quadrupole moment Q (Stone, IAEA, INDC(NDS)-0833, 2021). A site's number counts its element's sites in the structure's order.", "Spin–orbit coupling is left out, which can move the gradients at and beside Sn. In our tests it moved some heavy elements' by next to nothing, and Bi's in Bi₂Se₃ by over half.", "The remaining notes are on the crystal's structure and ground state.", "The gap in r²SCAN+rVV10 is typically 20 to 30% too narrow, by our tests."], "values": {"sites": {"Sr": {"Vzz_1e21_V_per_m2": 1.1, "asymmetry": 0.39, "isotope": "87Sr", "quadrupole_coupling_size_MHz": 8.11, "highest_NQR_line_MHz": 1.34}, "Sn": {"Vzz_1e21_V_per_m2": -16.4, "asymmetry": 0.0}, "S1": {"Vzz_1e21_V_per_m2": 7.97, "asymmetry": 0.0, "Vzz_axis": "along c (towards a neighbouring Sn)", "isotope": "33S", "quadrupole_coupling_size_MHz": 13.4, "highest_NQR_line_MHz": 6.69}, "S2": {"Vzz_1e21_V_per_m2": 3.41, "asymmetry": 0.04, "Vzz_axis": "at right angles to c (along its bonds to Sn and Sr)", "isotope": "33S", "quadrupole_coupling_size_MHz": 5.73, "highest_NQR_line_MHz": 2.86}}}, "structure": {"cell": {"a": 9.461, "c": 6.015}, "sites": [["Sr", "8c", 0.1014, 0.2993, 0], ["Sn", "2a", 0, 0, 0.4887], ["S", "2a", 0, 0, 0.0578], ["S", "8c", 0.0999, 0.3, 0.4983]], "relaxed_in": "r²SCAN+rVV10", "starting_structure": "a calculated one from the Alexandria database"}, "ground_state": {"method": "r²SCAN+rVV10", "program": "dft", "energy_above_hull_meV_per_atom": 24, "magnetic_order": "none"}, "notes_on_the_results": {"notes": ["By Löwdin's projections, S1's p orbital along the axis of Vzz holds 1.43 electrons, and the two across it 1.67 each on average; S2's p orbital along the axis of Vzz holds 1.54 electrons, and the two across it 1.64 each on average. These counts move charge from anions to cations, so they compare only between sites with like neighbours, and to about 0.03 electron. In our tests such counts followed large changes of a gradient, but not always those of about 10%."]}, "run_times": {"this_property": ["r²SCAN+rVV10 single point with electric field gradients (10 atoms, 160 k-points): 24 s on 4 vCPUs (AMD EPYC).", "r²SCAN+rVV10 single point (10 atoms, 160 k-points): 33 s on 4 vCPUs (AMD EPYC).", "Together these used 3.8 vCPU-minutes."]}}